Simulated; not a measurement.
{"formula": "YHCl2", "space_group": "P6_3/mmc", "property": "orbital make-up of the electronic states", "method": {"name": "r²SCAN+rVV10, with Löwdin's projections of the states", "program": "our DFT code", "known_error": "In our tests on 61 crystals, our DFT code and VASP agreed within 0.05 eV on a centre and 1 point on a share nine times in ten, but another choice of orbitals often changes a share by 10 to 60% of itself, and typically moves a centre by 0.1 eV, or by 0.3 for an early metal's d and 0.7 for a metal's p."}, "notes": ["Our DFT code projects the states on free atoms' orbitals, made orthogonal by Löwdin's method, and our own script averages over energy, so counts and shares are approximate.", "A shell's centre is the mean energy of the middle 80% of its filled states, over all its element's atoms, and its marks are the means around their 10% and 90% points. Its count includes its share of the bonds, so a formally empty shell has one too.", "Energies are from the valence-band top, and states are counted down to −12 eV, or −17 for Y 4d and Cl 3p. A shell may have gaps between its marks, so its centre is a mean and needn't be a level. Weight in a distant band can pull a mark far out, and the centre too.", "The shares of the highest filled and the lowest empty state are means over any states that are degenerate with them. Those within 0.3 eV can differ, since a flatter band nearby can outweigh that state.", "The rest of the states lies in shells that aren't named, such as most elements' outer s, or in no orbital, as between the atoms. Most metals' empty p shells aren't projected on, so their neighbours' counts and shares take in part of that weight.", "The d shell of Y is wide enough to take in part of the neighbours' states, so its weight in the filled states can be too high.", "The remaining notes are on the crystal's structure and ground state.", "The gap of a halide in r²SCAN+rVV10 is typically 25 to 35% too narrow, by our tests."], "structure": {"cell": {"a": 3.728, "c": 12.954}, "sites": [["Y", "2b", 0, 0, 0.25], ["H", "2c", "1/3", "2/3", 0.25], ["Cl", "4f", "1/3", "2/3", 0.6148]], "relaxed_in": "r²SCAN+rVV10", "starting_structure": "a calculated one from the Open Quantum Materials Database"}, "values": {"filled_shells": {"Y 4d": {"electrons_per_atom": 1.8, "centre_eV": null, "lower_mark_eV": null, "upper_mark_eV": -0.7}, "H 1s": {"electrons_per_atom": 1.2, "centre_eV": -1.89, "lower_mark_eV": -4.1, "upper_mark_eV": -0.4}, "Cl 3p": {"electrons_per_atom": 5.4, "centre_eV": -2.3, "lower_mark_eV": -3.6, "upper_mark_eV": -1.3}}, "shares_within_0.3_eV_of_the_valence_band_top_percent": {"Cl 3p": 54, "H 1s": 33, "Y 4d": 11, "the rest": 3}, "shares_within_0.3_eV_of_the_conduction_band_bottom_percent": {"Y 4d": 78, "Cl 3p": 13, "H 1s": 1, "the rest": 8}, "shares_of_the_highest_filled_state_percent": {"Cl 3p": 54, "H 1s": 38, "Y 4d": 4, "the rest": 4}, "shares_of_the_lowest_empty_state_percent": {"Y 4d": 78, "Cl 3p": 12, "the rest": 10}}, "ground_state": {"method": "r²SCAN+rVV10", "program": "our DFT code", "energy_above_hull_meV_per_atom": 0, "magnetic_order": "none"}, "notes_on_the_results": {"notes": ["Part of Y 4d lies far down, among the s bands, which pull its lower mark down to −11.0 eV, and can pull its centre too, which comes out at −2.87 eV, so neither is given as a value."]}, "run_times": {"this_property": ["Our DFT code, r²SCAN+rVV10 single point with density of states (8 atoms, 192 k-points, 1,445-point k-mesh for the density of states): 5 s on 16 vCPUs (AMD EPYC)."]}}